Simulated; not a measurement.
{"material": "amorphous Ge₂₁Sn₁₅Se₆₄", "nominal_atomic_percent": {"Ge": 21.0, "Se": 64.0, "Sn": 15.0}, "how_its_cells_were_made": "A learned potential (a NEP) cooled 6 melts of about 100 atoms (starting temperature 1200 K) at 0.7 K/ps, under 0.3 GPa, and another, PET-MAD, annealed them. VASP, in r²SCAN+rVV10 without spin, then relaxed each glass's atoms and volume at 0 K. The melts were cooled under a load, which was chosen to bring six trial glasses near their measured densities. So fast a quench leaves more disorder than a real glass has, and the composition may really crystallise or unmix.", "cells": 6, "density": {"method": "The volume that VASP's r²SCAN+rVV10 gave after the learned potential's quench.", "known_error": "It was about 4% under the measured density in 32 chalcogenide glasses and films.", "g_per_cm3": 4.61}, "thermal_conductivity": {"method": "Calculated by the harmonic theory of Allen and Feldman, in r²SCAN+rVV10 without spin, by our plane-wave PAW DFT code. That relaxed each cell's atoms again at its volume, to 0.003 eV/Å, and found its force constants by perturbation theory, at 300 eV and Γ. They were interpolated to 4×4×4 wavevectors, with the long-ranged forces of the Born charges. A mode's diffusivity sums its couplings to the others by the heat flux, and we gave that sum's delta function a Gaussian's standard deviation of 0.38 to 0.4 meV, which is four spacings of the lower half of the modes. The modes have Bose–Einstein statistics, and the structure is frozen at every temperature. Anharmonicity, the long free paths of sound waves, any electrons' heat and a film's interfaces are left out.", "known_error": "It usually reads low, and it failed its check on changes. For about 35 chalcogenide glasses and films at room temperature, it gave a median of about 0.75 of the measured value, and 0.6 to 1.15 for eight in ten. Most bulk selenides read about 0.7, as did Ge₂Sb₂Te₅, the best-measured film, while one laboratory's films and two Te-rich glasses mostly read high. It followed the changes among bulk Ge–Ga–Se glasses, but among like tellurides it did worse than assuming none. Other temperatures are unchecked, and many such glasses soften or crystallise below 600 K.", "numerical_tests": "In tests on about ten chalcogenide cells, another k-point moved the value at 300 K by up to 4%, and the recommended 500 eV by about 1% at most. Leaving out the Born charges' forces lowered it by 2 to 6%. VASP's force constants, with our own sum, gave 7% more in one cell. Twice the atoms moved GeSe₂'s by −1 ± 3%.", "at_300_k_w_per_m_k": 0.154, "its_standard_error_over_the_cells": 0.004, "by_cell_at_300_k_w_per_m_k": {"1": 0.164, "2": 0.161, "3": 0.14, "4": 0.161, "5": 0.159, "6": 0.141}, "thermal_diffusivity_at_300_k_mm2_per_s": 0.118, "by_temperature_w_per_m_k": {"100 K": 0.138, "150 K": 0.147, "200 K": 0.151, "250 K": 0.153, "300 K": 0.154, "400 K": 0.156, "500 K": 0.156, "600 K": 0.156}}, "minimum_thermal_conductivity": {"method": "Cahill and Pohl's formula, for comparison, with the speeds of sound from Voigt's averages of VASP's r²SCAN+rVV10 elastic constants. For those a learned potential proposed how the ions follow a strain.", "known_error": "It reads high. For about 35 chalcogenides, the value at 300 K was a median 1.3 times the measured one, and 1.1 to 2.1 for eight in ten. Such cells' Young's moduli average about 14% under the measured ones, so the speeds are probably a little low.", "longitudinal_and_transverse_speeds_km_per_s": [2.37, 1.28], "at_300_k_w_per_m_k": 0.28, "at_high_temperature_w_per_m_k": 0.28}, "thermodynamics": {"method": "Our harmonic sums over the same r²SCAN+rVV10 modes of our DFT code, at constant volume.", "known_error": "They weren't checked against measurements. They leave out anharmonicity, expansion, the glass transition and the configurational entropy.", "heat_capacity_j_per_g_k": {"100 K": 0.209, "150 K": 0.248, "200 K": 0.267, "250 K": 0.277, "300 K": 0.283, "400 K": 0.29, "500 K": 0.293, "600 K": 0.294}, "vibrational_entropy_at_300_k_j_per_k_and_mole_of_atoms": 41.4, "zero_point_energy_mev_per_atom": 26.3}, "vibrations": {"method": "Our sums over the same harmonic r²SCAN+rVV10 modes and Allen–Feldman diffusivities of our DFT code, with the cells pooled. A participation ratio is 1 where all atoms share a mode's energy equally.", "known_error": "They weren't checked against measurements. In four cells of various glasses, VASP's wavenumbers agreed within about 5 cm⁻¹ (root mean square). So small a cell describes the lowest band poorly, and overstates a localised mode's participation ratio.", "columns": ["per cent of the modes", "their mean diffusivity in mm²/s", "per cent of the conductivity at 300 K", "their mean participation ratio at Γ", "per cent of the infrared intensity at Γ, by the Born charges of every cell"], "by_wavenumber_per_cm": {"0 to 20": [2.2, 0.498, 9.8, 0.33, 0.2], "20 to 40": [8.2, 0.296, 21.6, 0.44, 1.3], "40 to 60": [11.1, 0.213, 20.9, 0.46, 2.4], "60 to 80": [11.5, 0.16, 16.3, 0.45, 3.6], "80 to 100": [10.2, 0.124, 11.2, 0.43, 4.7], "100 to 120": [7.8, 0.093, 6.4, 0.37, 5.1], "120 to 140": [5.9, 0.068, 3.4, 0.27, 5.3], "140 to 160": [4.4, 0.044, 1.7, 0.17, 6.7], "160 to 180": [4.0, 0.032, 1.1, 0.12, 6.5], "180 to 200": [6.0, 0.026, 1.3, 0.16, 5.8], "200 to 220": [5.3, 0.02, 0.9, 0.12, 6.9], "220 to 240": [3.4, 0.024, 0.7, 0.09, 10.4], "240 to 260": [4.5, 0.035, 1.2, 0.13, 13.1], "260 to 280": [5.9, 0.035, 1.6, 0.13, 12.4], "280 to 300": [5.0, 0.031, 1.2, 0.11, 7.4], "300 to 320": [4.1, 0.024, 0.7, 0.1, 7.0], "320 to 340": [0.4, 0.011, 0.0, 0.06, 0.9]}}, "dielectric_response": {"method": "Perturbation theory in r²SCAN+rVV10 by our DFT code, on one shifted k-point, with the ions' part from the harmonic modes at Γ. One soft mode can dominate that part in a cell, so these are medians over every cell.", "known_error": "These weren't checked against measurements, and defect levels in a quenched cell's gap can inflate them. In 99 chalcogenide cells the electronic constant was a median 6% above that of a method in VASP, and the static one 9%. In cells 1, 2, 3, 4 and 5, the program warned that the k-points may be too few for this response.", "electronic_dielectric_constant": 7.91, "static_dielectric_constant": 14.4, "mean_born_charges_e": {"Ge": 2.5, "Se": -1.52, "Sn": 2.95}}, "run_times": ["r²SCAN+rVV10 relaxation, perturbation theory with a field and Allen–Feldman sums in our DFT code, 6 runs (100 atoms): 986 to 1,244 s each on 16 vCPUs (AMD EPYC)."]}